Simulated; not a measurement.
{"formula": "TiV2B", "space_group": "Cmcm", "property": "plasma frequency and Fermi velocity", "method": {"name": "r²SCAN", "program": "The DFT code and BoltzTraP2 26.3.1", "known_error": "In our tests on 28 metals, its plasma frequencies missed the measured ones by 13% in the median and were mostly too high, most of all in the magnets Fe and FeSn, at 1.7 and 2.6 times the measured."}, "notes": ["BoltzTraP2 interpolated the bands from 344 irreducible k-points. The sums over the Fermi surface are at 300 K, without spin–orbit coupling. The plasma frequency is Drude's, unscreened. All electrons are taken to have one mean free path λ, which isn't calculated. Correlations that make electrons heavier are left out."], "structure": {"cell": {"a": 3.163, "b": 8.903, "c": 6.92}, "sites": [["Ti", "4c", 0, 0.0613, 0.25], ["V", "8f", 0, 0.3534, 0.051], ["B", "4c", 0, 0.7693, 0.25]], "relaxed_in": "r²SCAN", "starting_structure": "a calculated one from the Alexandria database"}, "values": {"plasma_frequency_eV": 2.69, "rms_fermi_velocity_1e5_m_per_s": 2.01, "resistivity_times_mean_free_path_1e-16_ohm_m2": 15.1, "lowest_plasma_frequency_eV": 2.28, "highest_plasma_frequency_eV": 3.02, "resistivity_times_mean_free_path_along_best_axis_1e-16_ohm_m2": 13.1, "resistivity_times_mean_free_path_along_worst_axis_1e-16_ohm_m2": 19.8}, "ground_state": {"method": "r²SCAN", "program": "dft", "energy_above_hull_meV_per_atom": 96, "magnetic_order": "none"}, "notes_on_the_results": {"notes": ["The plasma frequency is 3.02 eV along a, 2.71 along c and 2.28 along b, with a root mean square of 2.69. On their own k-mesh, these sums have 0.83 states per eV and atom at the Fermi level.", "The resistivity times λ is 13.1 × 10⁻¹⁶ Ω m² along a, 13.9 along c and 19.8 along b, with a harmonic mean of 15.1."]}, "run_times": {"this_property": ["r²SCAN single point with band energies (8 atoms, 432 k-points, bands at 144 k-points): 22 s on 4 vCPUs (Intel Xeon).", "r²SCAN single point with band energies, 2 runs (8 atoms, 432 k-points): 7 s (bands at 320 k-points) and 9 s (bands at 344 k-points) on 16 vCPUs (AMD EPYC).", "BoltzTraP2, band interpolation and Boltzmann transport, 2 runs (8 atoms, 8 bands): 4 s (144 irreducible k-points) and 4 s (344 irreducible k-points) on 4 vCPUs (Intel Xeon).", "Together these used 6.3 vCPU-minutes."]}}